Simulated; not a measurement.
{"formula": "LaAlTe2", "space_group": "Pm", "property": "relaxed structure and formation energy", "method": {"name": "r²SCAN+rVV10", "program": "dft", "known_error": "On compounds with a large volume per atom in our tests, it missed measured formation enthalpies by 0.06 eV per atom and volumes by 1.7% on average. Its competing phases and elements may have used any of our builds. Put on one zero, their energies agreed within 0.13 meV per atom in nine of ten, but about one magnetic run in fifty ended in another state."}, "notes": ["A learned potential took the relaxation's first steps, and DFT finished it. No distortion of lower symmetry was looked for, except any that an order of spins or orbitals brings, so the crystal may be unstable against one.", "The values with spin–orbit coupling rest on a further run, with no atom moved. All the others leave it out.", "The hull is built from a list of measured and predicted phases of these elements, in the same method. Most of those were relaxed by a learned potential and then loosely by DFT, which in a few left the potential's cell as it was.", "A label such as Te1 counts that element's sites, in the structure's order.", "The formation energy is relative to double hcp La, fcc Al and trigonal Te.", "Our list of phases has no other structure of this formula, so none was compared.", "Without spin–orbit coupling, a narrow gap in r²SCAN+rVV10 of a compound of Sb, Te, Hg or Tl can be too wide as well as too narrow."], "caution": "Some of these results are doubtful; see the notes after them.", "structure": {"cell": {"a": 4.488, "b": 4.405, "c": 6.33, "beta": 110.51}, "sites": [["La", "1a", 0, 0, 0], ["Al", "1b", 0.3173, 0.5, 0.399], ["Te", "1a", 0.7184, 0, 0.4174], ["Te", "1b", 0.4232, 0.5, 0.8425]], "relaxed_in": "r²SCAN+rVV10", "before_relaxation": {"source": "a calculated one from the Alexandria database", "space_group": "Pm", "cell": {"a": 4.464, "b": 4.451, "c": 6.343, "beta": 110.35}, "sites": [["La", "1a", 0, 0, 0], ["Al", "1b", 0.2998, 0.5, 0.3963], ["Te", "1a", 0.718, 0, 0.4172], ["Te", "1b", 0.425, 0.5, 0.8463]]}}, "values": {"formation_energy_eV_per_atom": -1.234, "energy_above_hull_meV_per_atom": 54, "cohesive_energy_eV_per_atom": 4.48, "band_gap_eV": 0.53, "gap_is_direct": false, "least_direct_gap_eV": 0.73, "density_g_per_cm3": 5.97, "volume_Å3_per_atom": 29.3, "magnetic_order": "none", "formation_energy_with_spin_orbit_eV_per_atom": -1.227, "band_gap_with_spin_orbit_eV": 0.46, "least_direct_gap_with_spin_orbit_eV": 0.68, "dimensions_of_bonding": 3, "is_polar": true, "nearest_neighbours_Å": {"Al–Te": 2.68, "La–Al": 3.28}, "neighbours": {"La": "2 Al at 3.28 Å and 7 Te at 3.28 to 3.45 Å", "Al": "3 Te (1 at 2.68 and 2 at 2.82 Å) and 2 La at 3.28 Å [AlTe₃, with angles of 95 and 103°]", "Te1": "2 Al at 2.82 Å (103° apart) and 3 La (1 at 3.30, 1 at 3.38 and 1 at 3.45 Å)", "Te2": "1 Al at 2.68 Å and 4 La at 3.28 Å"}, "lowest_mixture_of_other_formulas": [{"formula": "La2Te3", "space_group": "Pnma", "share_of_atoms": 0.625, "formation_energy_eV_per_atom": -1.885, "structure_is_by_analogy": true}, {"formula": "Al7Te10", "space_group": "R32", "share_of_atoms": 0.212, "formation_energy_eV_per_atom": -0.52, "structure_is_from": "the Materials Project"}, {"formula": "Al", "share_of_atoms": 0.163}], "energy_above_that_mixture_meV_per_atom": 54}, "notes_on_the_results": {"notes": ["With a gap as narrow as this crystal's, r²SCAN+rVV10 can put the wrong valley lowest, as it does in Ge.", "Through its 7 Te, La shares faces with 2 La, edges with 2 La and 2 Al, and corners with 8 La and 6 Al. Through its 3 Te, Al shares edges with 2 La, and corners with 6 La and 2 Al (Al–Te–Al 103°).", "The relaxed crystal is itself among the listed phases, one from Alexandria.", "No moments survive from a start with parallel spins.", "The band gap is indirect, from a point near k = (0.47, 0, −0.31) to a point near k = (0.01, 0, −0.4). The least direct gap lies at a point near k = (0.47, 0, −0.37). Here k is in the reciprocal axes of the conventional cell."]}, "run_times": {"relaxation_and_ground_state": ["The learned potential PET-MAD, first guess at the structure, which DFT may not use (4 atoms): 11 s on 4 vCPUs (Intel Xeon).", "r²SCAN+rVV10 single point, 4 runs (4 atoms): from 9 s (72 k-points, spin-polarised) to 21 s (350 k-points) on 4 vCPUs (AMD EPYC), summing to 65 s.", "r²SCAN+rVV10 relaxation (4 atoms, 160 k-points, 6 steps): 26 s on 4 vCPUs (AMD EPYC).", "r²SCAN+rVV10 single point with band energies (4 atoms, 200 k-points, bands at 306 k-points): 9 s on 16 vCPUs (AMD EPYC).", "r²SCAN+rVV10 single point with band energies, 2 runs (4 atoms, 200 k-points): 18 s (bands at 41 k-points) and 18 s (bands at 20 k-points) on 4 vCPUs (AMD EPYC).", "r²SCAN+rVV10+SOC single point with band energies (4 atoms, 96 k-points, bands at 15 k-points): 29 s on 4 vCPUs (AMD EPYC).", "Together these used 14 vCPU-minutes."]}}